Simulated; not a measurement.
{"formula": "CoNi", "space_group": "C2/m", "property": "Bader charges", "method": {"name": "r²SCAN, with Bader's analysis of the density", "program": "our DFT code", "known_error": "In our tests on over 100 crystals, our DFT code's and VASP's mean charges of an element differed by 0.01 e in the median, and by about 0.3 e at most, in perchlorates, where our DFT code's match a calculation with all the electrons."}, "notes": ["A Bader charge is not an oxidation state: in a salt it's usually smaller, and in an alloy it also counts how the atoms share the space.", "Our own script averages the atoms' charges, and gives any maximum of the density on a bond between two like atoms of a non-metal or metalloid to those atoms.", "Electrons between the atoms, as in an electride, count as an atom's unless the density has a maximum there.", "The remaining notes are on the crystal's structure and ground state.", "r²SCAN puts the magnetic metals Cr, Fe and Co too low in energy beside many of their compounds, so one that has been made can seem unstable, most of all where that element is among its competing phases.", "r²SCAN can give a metal moments that are too large, or that the real one lacks, and can choose the wrong order."], "values": {"mean_charges_e": {"Co": 0.12, "Ni": -0.12}, "mean_basin_volumes_Å3": {"Co": 10.5, "Ni": 10.7}}, "structure": {"cell": {"a": 8.14, "b": 2.432, "c": 4.344, "beta": 98.73}, "sites": [["Co", "4i", 0.1245, 0, 0.3706], ["Ni", "4i", 0.3761, 0, 0.127]], "relaxed_in": "r²SCAN", "starting_structure": "a calculated one from the Alexandria database"}, "ground_state": {"method": "r²SCAN", "program": "our DFT code", "energy_above_hull_meV_per_atom": 29, "magnetic_order": "ferromagnetic"}, "notes_on_the_results": {"notes": ["The remaining notes are on the crystal's structure and ground state.", "The crystal lies 29 meV per atom above another structure of this formula, one from our own calculations in space group Pmma."]}, "run_times": {"this_property": ["Our DFT code, r²SCAN single point with Bader charges (4 atoms, 5,184 k-points, spin-polarised): 1.9 min on 16 vCPUs (Intel Xeon)."]}}